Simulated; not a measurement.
{"formula": "Sc4RuPd2Sn", "space_group": "R-3m", "property": "electric field gradients and quadrupole couplings", "method": {"name": "r²SCAN", "program": "our DFT code", "known_error": "In our tests on 74 crystals, 83 quadrupole couplings of various elements lay typically 10% from the measured ones, and within 25% four times in five, though small ones can be far off."}, "notes": ["The gradients are for atoms at rest. Vzz is the tensor's principal value of largest size. A coupling is the size of eQVzz/h, for the isotope's tabulated quadrupole moment Q (Stone, IAEA, INDC(NDS)-0833, 2021). A site's number counts its element's sites in the structure's order.", "Spin–orbit coupling is left out, which can move the gradients at and beside Sn. In our tests it moved some heavy elements' by next to nothing, and Bi's in Bi₂Se₃ by over half.", "The gradient at Pd is what is left of large parts that cancel. In our repeats of gradients over 0.3 × 10²¹ V/m² that passed our other checks, our DFT code's and VASP's sizes differed by over a quarter at 3 of 36 sites of Pd and 12 of 55 of Pt."], "caution": "Some of these results are doubtful; see the notes after them.", "structure": {"cell": {"a": 4.705, "c": 23.32}, "sites": [["Sc", "6c", 0, 0, 0.1149], ["Sc", "6c", 0, 0, 0.3682], ["Ru", "3a", 0, 0, 0], ["Pd", "6c", 0, 0, 0.249], ["Sn", "3b", 0, 0, 0.5]], "relaxed_in": "r²SCAN", "starting_structure": "a calculated one from the Alexandria database"}, "values": {"sites": {"Sc1": {"Vzz_1e21_V_per_m2": -0.49, "asymmetry": 0.0, "Vzz_axis": "along c (towards a neighbouring Ru)", "isotope": "45Sc", "quadrupole_coupling_size_MHz": 2.63, "highest_NQR_line_MHz": 0.564}, "Sc2": {"Vzz_1e21_V_per_m2": 0.83, "asymmetry": 0.0, "Vzz_axis": "along c (along its bonds to Pd and Sn)", "isotope": "45Sc", "quadrupole_coupling_size_MHz": 4.42, "highest_NQR_line_MHz": 0.947}, "Ru": {"Vzz_1e21_V_per_m2": 4.34, "asymmetry": 0.0, "isotope": "101Ru", "quadrupole_coupling_size_MHz": 48.3, "highest_NQR_line_MHz": 14.5}, "Pd": {"Vzz_1e21_V_per_m2": -1.38, "asymmetry": 0.0, "isotope": "105Pd", "quadrupole_coupling_size_MHz": 22.0, "highest_NQR_line_MHz": 6.61}, "Sn": {"Vzz_1e21_V_per_m2": -0.09, "asymmetry": 0.0}}}, "ground_state": {"method": "r²SCAN", "program": "our DFT code", "energy_above_hull_meV_per_atom": 61, "magnetic_order": "none"}, "notes_on_the_results": {"notes": ["At Ru, Pd and Sn, a coarser mesh of k-points may change the gradient by up to a quarter, or by 0.04 × 10²¹ V/m² where it is small."]}, "run_times": {"this_property": ["Our DFT code, r²SCAN single point with electric field gradients, 2 runs (8 atoms): 9 s (1,372 k-points) and 12 s (2,916 k-points) on 16 vCPUs (AMD EPYC)."]}}